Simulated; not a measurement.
{"formula": "Cu2SnS3", "space_group": "Cc", "property": "a calculation that gave no result", "of": "the optical frequencies, with the atoms that move in each", "method": {"name": "lattice dynamics at Γ, starting from the crystal as relaxed in SCAN", "program": "VASP 6.6.1", "in_general": "The harmonic frequencies at the zone centre of the primitive cell are calculated in the ground state's own method and magnetic order, for a metal or an insulator. They leave out the longitudinal shift, anharmonicity and the rest of the zone, so they can't show that a crystal is stable. Against 15 or more crystals' measurements, r²SCAN's and HSE06's highest frequency was typically 2 or 3% off, more if soft. Our DFT code gives the force constants, or VASP the forces on displaced atoms, from which our own scripts take them. The scripts impose the crystal's symmetry and the acoustic sum rule, and find the modes."}, "notes": ["Its times may leave out other runs that it had begun."], "structure": {"cell": {"a": 6.628, "b": 11.483, "c": 6.649, "beta": 109.61}, "sites": [["Cu", "4a", 0, 0.0815, 0], ["Cu", "4a", 0.0077, 0.2476, 0.4976], ["Sn", "4a", 0.0198, 0.4067, 0.0159], ["S", "4a", 0.3695, 0.091, 0.115], ["S", "4a", 0.3732, 0.2614, 0.6337], ["S", "4a", 0.4058, 0.4154, 0.1351]], "relaxed_in": "SCAN", "starting_structure": "a measured one from the Crystallography Open Database"}, "notes_on_the_results": {"notes": ["The electrons did not reach self-consistency in VASP."]}, "run_times": {"this_calculation": ["VASP, SCAN forces in one displaced cell for Γ phonons (12 atoms, 448 k-points): 2.3 h on 16 vCPUs (AMD EPYC).", "VASP, SCAN forces in one displaced cell for Γ phonons, with its SCF unconverged (12 atoms, 448 k-points): 2.3 h on 16 vCPUs (Intel Xeon).", "Together these used 74 vCPU-hours."]}}